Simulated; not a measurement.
{"formula": "La2CuZrO6", "space_group": "P2_1/m", "property": "relaxed structure and formation energy", "method": {"name": "r²SCAN+U (U = 3 eV on Cu)", "program": "dft", "known_error": "On oxides, oxysalts and halides of mono- and divalent Cu in our tests, each left out of the fit of its elements' energies, it missed measured formation enthalpies by 0.02 eV per atom on average. Its competing phases and elements may have used any of our builds. Put on one zero, their energies agreed within 0.13 meV per atom in nine of ten, but about one magnetic run in fifty ended in another state."}, "notes": ["A learned potential took the relaxation's first steps, and DFT finished it. No distortion of lower symmetry was looked for, except any that an order of spins or orbitals brings, so the crystal may be unstable against one.", "The hull is built from a list of measured and predicted phases of these elements, in the same method. Most of those were relaxed by a learned potential and then loosely by DFT, which in a few left the potential's cell as it was.", "The energies of the metals with a U, and of O₂, F₂ and Cl₂, each have a shift that is fitted to measured formation enthalpies.", "A label such as La1 counts that element's sites, in the structure's order.", "Our list of phases has no other structure of this formula, so none was compared.", "The relaxed crystal is itself among the listed phases, one from the Materials Project.", "In our tests on ten oxides and oxychlorides of divalent Cu, the gap in r²SCAN with a U missed measured ones by 0.4 eV on average, and was from 1.0 too narrow to 0.4 too wide.", "r²SCAN+U can choose the wrong magnetic order, or give one to a crystal that really has none."], "caution": "Some of these results are doubtful; see the notes after them.", "values": {"formation_energy_eV_per_atom": -3.23, "energy_above_hull_meV_per_atom": 24, "band_gap_eV": 1.6, "gap_is_direct": false, "least_direct_gap_eV": 1.65, "density_g_per_cm3": 6.6, "volume_Å3_per_atom": 13.29, "magnetic_order": "antiferromagnetic", "kind_of_order_is_decided_in_this_method": true, "net_moment_μB_per_formula_unit": 0.0, "dimensions_of_bonding": 3, "is_polar": false, "nearest_neighbours_Å": {"Cu–O": 1.98, "Zr–O": 2.08, "La–O": 2.35}, "neighbours": {"La1": "9 O at 2.44 to 2.98 Å [1 more O at 3.23 Å]", "La2": "9 O at 2.36 to 2.93 Å", "La3": "7 O (6 at 2.35 to 2.72 and 1 at 3.05 Å) [4 more O at 3.25 to 3.33 Å]", "La4": "8 O at 2.45 to 2.72 Å [3 more O at 3.62 to 3.66 Å]", "Cu1 and Cu2": "6 O (4 at 1.98 to 2.02 and 2 at 2.41 to 2.43 Å) [CuO₆ octahedron, uneven bonds, angles 85 to 95°]", "Zr1 and Zr2": "6 O at 2.08 to 2.11 Å [ZrO₆ octahedron, angles 83 to 97°]", "O1 and O2": "2 Zr at 2.09 to 2.11 Å (137 to 140° apart) and 2 La at 2.51 to 2.80 Å", "O3": "2 Cu at 1.98 Å (165° apart) and 3 La (1 at 2.35, 1 at 2.45 and 1 at 2.93 Å)", "O4": "2 Cu at 2.00 Å (158° apart) and 4 La (2 at 2.45 to 2.50 and 2 at 2.98 to 3.05 Å)", "O5": "1 Zr at 2.08 Å, 3 La (1 at 2.37, 1 at 2.57 and 1 at 2.84 Å) and 1 Cu at 2.41 Å", "O6": "2 Zr at 2.09 and 2.10 Å (139° apart) and 2 La at 2.47 and 2.90 Å", "O7": "2 Cu at 2.01 and 2.02 Å (154° apart) and 3 La (1 at 2.44, 1 at 2.65 and 1 at 2.67 Å)", "O8": "1 Zr at 2.08 Å, 3 La (1 at 2.36 and 2 at 2.72 Å) and 1 Cu at 2.43 Å"}, "shortest_distances_of_other_pairs_Å": {"La–Cu": 3.18, "La–Zr": 3.44, "La–La": 3.76, "Cu–Cu": 3.92, "Zr–Zr": 3.92}, "lowest_mixture_of_other_formulas": [{"formula": "La2Zr2O7", "space_group": "Fd-3m", "share_of_atoms": 0.55, "formation_energy_eV_per_atom": -3.895, "structure_is_from": "the Materials Project"}, {"formula": "La2CuO4", "space_group": "I4/mmm", "share_of_atoms": 0.35, "formation_energy_eV_per_atom": -2.946, "structure_is_from": "the Materials Project"}, {"formula": "CuO", "space_group": "C2/c", "share_of_atoms": 0.1, "formation_energy_eV_per_atom": -0.813, "structure_is_from": "the Materials Project"}], "energy_above_that_mixture_meV_per_atom": 24}, "structure": {"cell": {"a": 7.847, "b": 7.853, "c": 8.632, "beta": 91.67}, "sites": [["La", "2e", 0.2087, 0.25, 0.2394], ["La", "2e", 0.229, 0.25, 0.8049], ["La", "2e", 0.719, 0.25, 0.2292], ["La", "2e", 0.7163, 0.25, 0.7916], ["Cu", "2a", 0, 0, 0], ["Cu", "2b", 0.5, 0, 0], ["Zr", "2c", 0, 0, 0.5], ["Zr", "2d", 0.5, 0, 0.5], ["O", "2e", 0.0826, 0.25, 0.5395], ["O", "2e", 0.4706, 0.25, 0.4133], ["O", "2e", 0.5298, 0.25, 0.0136], ["O", "2e", 0.9692, 0.25, 0.9657], ["O", "4f", 0.0523, 0.5565, 0.7314], ["O", "4f", 0.2486, 0.5533, 0.4289], ["O", "4f", 0.2508, 0.0328, 0.0428], ["O", "4f", 0.4381, 0.0539, 0.7274]], "relaxed_in": "r²SCAN+U (U = 3 eV on Cu)", "before_relaxation": {"source": "a calculated one from the Materials Project", "space_group": "P2_1/m", "cell": {"a": 7.904, "b": 7.922, "c": 8.692, "beta": 92.15}, "sites": [["La", "2e", 0.2034, 0.25, 0.2407], ["La", "2e", 0.231, 0.25, 0.8069], ["La", "2e", 0.7151, 0.25, 0.2285], ["La", "2e", 0.7167, 0.25, 0.7942], ["Cu", "2a", 0, 0, 0], ["Cu", "2b", 0.5, 0, 0], ["Zr", "2c", 0, 0, 0.5], ["Zr", "2d", 0.5, 0, 0.5], ["O", "2e", 0.0857, 0.25, 0.5363], ["O", "2e", 0.4708, 0.25, 0.412], ["O", "2e", 0.5279, 0.25, 0.0108], ["O", "2e", 0.9713, 0.25, 0.9685], ["O", "4f", 0.0579, 0.5568, 0.7322], ["O", "4f", 0.2481, 0.5535, 0.4229], ["O", "4f", 0.2495, 0.0319, 0.0469], ["O", "4f", 0.4338, 0.0532, 0.7272]]}}, "notes_on_the_results": {"notes": ["Through its 7 to 9 O, each La shares faces with 1 to 2 La, 0 to 4 Cu and 0 to 2 Zr, edges with 2 to 3 La, 0 to 4 Cu and 2 Zr, and corners with 5 to 8 La, 0 to 2 Cu and 0 to 2 Zr. Through its 6 O, Cu1 shares faces with 4 La, edges with 4 La, and corners with 4 Cu (Cu–O–Cu 154 to 158°) and 2 Zr. Through its 6 O, Cu2 shares faces with 4 La, edges with 2 La, and corners with 2 La, 4 Cu (Cu–O–Cu 154 to 165°) and 2 Zr. Through its 6 O, Zr1 shares faces with 2 La, edges with 2 La, and corners with 4 La, 2 Cu and 4 Zr (Zr–O–Zr 139 to 140°). Through its 6 O, Zr2 shares edges with 6 La, and corners with 2 La, 2 Cu and 4 Zr (Zr–O–Zr 137 to 139°).", "The formation energy is relative to double hcp La, Cu's fitted energy, ω-Zr (not its usual form) and O₂'s fitted energy.", "Occupations of the d shells' natural orbitals, out of 1 for each spin, with U = 3 eV on Cu: Cu1, majority 1.00 × 2, 0.99 × 2, 0.98 and minority 1.00 × 2, 0.99 × 2, 0.39; Cu2, majority 1.00 × 2, 0.99 × 2, 0.98 and minority 1.00 × 2, 0.99 × 2, 0.39.", "The electrons with a U may settle in several states, and this is the lowest that a search found in this cell.", "The band gap is indirect, from the zone-boundary point k = (0, 0, 0.5) to Γ. The least direct gap lies at the zone-boundary point k = (0, 0, 0.5). Here k is in the reciprocal axes of the conventional cell."]}, "run_times": {"relaxation_and_ground_state": ["The learned potential PET-MAD, first guess at the structure, which DFT may not use (40 atoms): 16 s on 4 vCPUs (AMD EPYC).", "r²SCAN+U single point, 36 runs: from 6 s (40 atoms, 24 k-points, light settings) to 2.2 min (40 atoms, 96 k-points, spin-polarised) on 16 vCPUs, summing to 26 min.", "r²SCAN+U search for the lowest filling of the orbitals, 2 runs (40 atoms, 6 k-points, spin-polarised, light settings): 94 s to 3.6 min each on 4 vCPUs (Intel Xeon).", "r²SCAN+U relaxation, 2 runs (40 atoms, spin-polarised): 37 s (3×3×3 k-mesh, 5 steps) and 81 s (90 k-points, 7 steps) on 16 vCPUs (AMD EPYC).", "r²SCAN+U single point with band energies, 2 runs (40 atoms, 90 k-points, spin-polarised): 1.8 min (bands at 45 k-points) and 2.1 min (bands at 79 k-points) on 16 vCPUs (Intel Xeon).", "Together these used 9.0 vCPU-hours."]}}